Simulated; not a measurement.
{"series": "On α-AlF₃(01-12) at its fivefold site, a reagent hands one Cl to one Al atom that has 1 already, and leaves with one of the surface's halogen atoms", "what_changes": "the reagent", "about": "These values are gathered from the members' own records, and the series may have further members that aren't given here. A pair of members is compared in the methods that have both. The methods disagree on it if two put it in opposite orders, each by more than any stated margin, and it's otherwise too close to tell if one is within that margin. Signs are counted likewise. A percentage is null where the mean size is within the margin. Agreement between methods doesn't show that they're right.", "quantities": [{"quantity": "the largest rise on the whole way from the reactants to the products, any desorption included, in eV", "methods_and_checks": ["A model of a step in thermal atomic layer etching. Materials and reagents are varied systematically, so this pair needn't be a known or workable etch. A star marks what is bound to the surface. Each gas is the one written molecule, though some would condense or form dimers, as those of Al and Ga do strongly. Plane-wave PAW DFT on slabs in the DFT code, with no zero-point terms. A learned potential proposed the structures, r²SCAN+rVV10 converged them, and any other method is a single point on those. This sort missed our check against the temperatures at which chlorosilanes begin to exchange Cl for F on fluoride powders, which tests only an order. Over 14 cases, the path's highest point over the free reagent in r²SCAN+rVV10 put 16 of 22 like pairs (73%) in the measured order, where the mark was 75% and chance gives 50%. No other reagent or sort of surface was tested. Si(CH₃)₄, which doesn't react, lay above SiCl₄ on 5 of the 5 fluorides that have both values, where the mark was 5 of 6. No single step's measured barrier was found. RPBE has no dispersion term, so can put a state that dispersion binds, as it does a large adsorbed molecule, far too high. The methods' agreement is therefore also counted without it. A search with twice the effort and another seed led DFT to a highest saddle or a product over 0.1 eV lower in 8 of 28 repeated cases (by up to 1.19 eV), and to another sort of outcome in 3. On bare oxides alone, it found a lower one in 4 of 7. "], "members": [{"member": "AlCl(CH₃)₂", "note": "No reliable value was found."}, {"member": "BCl₃", "note": "No reliable value was found."}, {"member": "SiCl₄", "note": "F* + SiCl₄ → Cl* + SiFCl₃. Si goes to a terminal F that isn't bonded to that Al atom. Once the gas had left, the ligand moved to another atom. Its starting surface may be metastable. In r²SCAN+rVV10 it is the leaving molecule's desorption (with any later settling of the surface), after the exchange, from the most strongly bound state that a separate search found, into which no path was calculated. Along the path alone it's 0.50 eV. Its own record lists a doubt.", "r²SCAN+rVV10": 1.11, "HSE06-D3(BJ)": 1.03, "rev-vdW-DF2": 0.88, "RPBE": 1.59, "ωB97M-V": 1.09}, {"member": "TiCl₄", "note": "F* + TiCl₄ → Cl* + TiFCl₃. Ti goes to a terminal F that isn't bonded to that Al atom. Once the gas had left, the ligand moved to another atom. The path was followed only to where the leaving halogen is still bonded to the surface, so a saddle may follow, and the rise may be larger. Its starting surface may be metastable. No saddle was found on its path. Its own record lists a doubt. It counts from the gas bound at another site.", "r²SCAN+rVV10": 1.77, "HSE06-D3(BJ)": 1.63, "rev-vdW-DF2": 1.39, "RPBE": 0.17, "ωB97M-V": 1.65}], "agreement": {"margin": 0.03, "all methods but RPBE": {"on_each_member's_sign": {"agree": 2, "disagree": 0}, "on_each_pair's_order": {"agree": 1, "disagree": 0}}, "all methods": {"on_each_member's_sign": {"agree": 2, "disagree": 0}, "on_each_pair's_order": {"agree": 0, "disagree": 1}}, "HSE06-D3(BJ) against r²SCAN+rVV10": {"on_each_member's_sign": {"agree": 2, "disagree": 0}, "on_each_pair's_order": {"agree": 1, "disagree": 0}, "mean_difference": -0.11, "mean_absolute_difference_as_percent_of_the_mean_size": 7.6, "mean_absolute_difference_in_changes_between_members_as_percent_of_their_mean_size": 9.1}, "rev-vdW-DF2 against r²SCAN+rVV10": {"on_each_member's_sign": {"agree": 2, "disagree": 0}, "on_each_pair's_order": {"agree": 1, "disagree": 0}, "mean_difference": -0.305, "mean_absolute_difference_as_percent_of_the_mean_size": 21.2, "mean_absolute_difference_in_changes_between_members_as_percent_of_their_mean_size": 22.7}, "ωB97M-V against r²SCAN+rVV10": {"on_each_member's_sign": {"agree": 2, "disagree": 0}, "on_each_pair's_order": {"agree": 1, "disagree": 0}, "mean_difference": -0.07, "mean_absolute_difference_as_percent_of_the_mean_size": 4.9, "mean_absolute_difference_in_changes_between_members_as_percent_of_their_mean_size": 15.2}, "RPBE against r²SCAN+rVV10": {"on_each_member's_sign": {"agree": 2, "disagree": 0}, "on_each_pair's_order": {"agree": 0, "disagree": 1}, "mean_difference": -0.56, "mean_absolute_difference_as_percent_of_the_mean_size": 72.2, "mean_absolute_difference_in_changes_between_members_as_percent_of_their_mean_size": 315.2}}}, {"quantity": "the adsorption energy, in eV", "methods_and_checks": ["A model of a step in thermal atomic layer etching. Materials and reagents are varied systematically, so this pair needn't be a known or workable etch. A star marks what is bound to the surface. Each gas is the one written molecule, though some would condense or form dimers, as those of Al and Ga do strongly. Plane-wave PAW DFT on slabs in the DFT code, with no zero-point terms. A learned potential proposed the structures, r²SCAN+rVV10 converged them, and any other method is a single point on those. This sort missed our check against the temperatures at which chlorosilanes begin to exchange Cl for F on fluoride powders, which tests only an order. Over 14 cases, the path's highest point over the free reagent in r²SCAN+rVV10 put 16 of 22 like pairs (73%) in the measured order, where the mark was 75% and chance gives 50%. No other reagent or sort of surface was tested. Si(CH₃)₄, which doesn't react, lay above SiCl₄ on 5 of the 5 fluorides that have both values, where the mark was 5 of 6. No single step's measured barrier was found. RPBE has no dispersion term, so can put a state that dispersion binds, as it does a large adsorbed molecule, far too high. The methods' agreement is therefore also counted without it. A search with twice the effort and another seed led DFT to a highest saddle or a product over 0.1 eV lower in 8 of 28 repeated cases (by up to 1.19 eV), and to another sort of outcome in 3. On bare oxides alone, it found a lower one in 4 of 7. "], "members": [{"member": "AlCl(CH₃)₂", "note": "No reliable value was found."}, {"member": "BCl₃", "note": "No reliable value was found."}, {"member": "SiCl₄", "note": "F* + SiCl₄ → Cl* + SiFCl₃. Once the gas had left, the ligand moved to another atom. Its starting surface may be metastable. Its own record lists a doubt.", "r²SCAN+rVV10": -0.7, "HSE06-D3(BJ)": -0.65, "rev-vdW-DF2": -0.53, "RPBE": 0.39, "ωB97M-V": -0.69}, {"member": "TiCl₄", "note": "F* + TiCl₄ → Cl* + TiFCl₃. The gas is bound as an adduct, by its Ti to the surface's F. Once the gas had left, the ligand moved to another atom. Its starting surface may be metastable. Its own record lists a doubt.", "r²SCAN+rVV10": -1.64, "HSE06-D3(BJ)": -1.53, "rev-vdW-DF2": -1.25, "RPBE": 0.07, "ωB97M-V": -1.59}], "agreement": {"margin": 0.03, "all methods but RPBE": {"on_each_member's_sign": {"agree": 2, "disagree": 0}, "on_each_pair's_order": {"agree": 1, "disagree": 0}}, "all methods": {"on_each_member's_sign": {"agree": 0, "disagree": 2}, "on_each_pair's_order": {"agree": 1, "disagree": 0}}, "HSE06-D3(BJ) against r²SCAN+rVV10": {"on_each_member's_sign": {"agree": 2, "disagree": 0}, "on_each_pair's_order": {"agree": 1, "disagree": 0}, "mean_difference": 0.08, "mean_absolute_difference_as_percent_of_the_mean_size": 6.8, "mean_absolute_difference_in_changes_between_members_as_percent_of_their_mean_size": 6.4}, "rev-vdW-DF2 against r²SCAN+rVV10": {"on_each_member's_sign": {"agree": 2, "disagree": 0}, "on_each_pair's_order": {"agree": 1, "disagree": 0}, "mean_difference": 0.28, "mean_absolute_difference_as_percent_of_the_mean_size": 23.9, "mean_absolute_difference_in_changes_between_members_as_percent_of_their_mean_size": 23.4}, "ωB97M-V against r²SCAN+rVV10": {"on_each_member's_sign": {"agree": 2, "disagree": 0}, "on_each_pair's_order": {"agree": 1, "disagree": 0}, "mean_difference": 0.03, "mean_absolute_difference_as_percent_of_the_mean_size": 2.6, "mean_absolute_difference_in_changes_between_members_as_percent_of_their_mean_size": 4.3}, "RPBE against r²SCAN+rVV10": {"on_each_member's_sign": {"agree": 0, "disagree": 2}, "on_each_pair's_order": {"agree": 1, "disagree": 0}, "mean_difference": 1.4, "mean_absolute_difference_as_percent_of_the_mean_size": 119.7, "mean_absolute_difference_in_changes_between_members_as_percent_of_their_mean_size": 66.0}}}, {"quantity": "the reaction energy, in eV", "methods_and_checks": ["A model of a step in thermal atomic layer etching. Materials and reagents are varied systematically, so this pair needn't be a known or workable etch. A star marks what is bound to the surface. Each gas is the one written molecule, though some would condense or form dimers, as those of Al and Ga do strongly. Plane-wave PAW DFT on slabs in the DFT code, with no zero-point terms. A learned potential proposed the structures, r²SCAN+rVV10 converged them, and any other method is a single point on those. This sort missed our check against the temperatures at which chlorosilanes begin to exchange Cl for F on fluoride powders, which tests only an order. Over 14 cases, the path's highest point over the free reagent in r²SCAN+rVV10 put 16 of 22 like pairs (73%) in the measured order, where the mark was 75% and chance gives 50%. No other reagent or sort of surface was tested. Si(CH₃)₄, which doesn't react, lay above SiCl₄ on 5 of the 5 fluorides that have both values, where the mark was 5 of 6. No single step's measured barrier was found. RPBE has no dispersion term, so can put a state that dispersion binds, as it does a large adsorbed molecule, far too high. The methods' agreement is therefore also counted without it. A search with twice the effort and another seed led DFT to a highest saddle or a product over 0.1 eV lower in 8 of 28 repeated cases (by up to 1.19 eV), and to another sort of outcome in 3. On bare oxides alone, it found a lower one in 4 of 7. "], "members": [{"member": "AlCl(CH₃)₂", "note": "No reliable value was found."}, {"member": "BCl₃", "note": "F* + BCl₃ → Cl* + BFCl₂. Once the gas had left, the ligand moved to another atom. A first search with the ligand held on the reacting atom put it 0.2 eV higher in r²SCAN+rVV10. Its starting surface may be metastable. Its own record lists a doubt.", "r²SCAN+rVV10": -0.26, "HSE06-D3(BJ)": -0.3, "rev-vdW-DF2": -0.21, "RPBE": -0.12, "ωB97M-V": -0.31}, {"member": "SiCl₄", "note": "F* + SiCl₄ → Cl* + SiFCl₃. Once the gas had left, the ligand moved to another atom. A first search with the ligand held on the reacting atom put it 0.2 eV higher in r²SCAN+rVV10. Its starting surface may be metastable. Its own record lists a doubt.", "r²SCAN+rVV10": -0.2, "HSE06-D3(BJ)": -0.19, "rev-vdW-DF2": -0.14, "RPBE": -0.04, "ωB97M-V": -0.22}, {"member": "TiCl₄", "note": "F* + TiCl₄ → Cl* + TiFCl₃. Once the gas had left, the ligand moved to another atom. A first search with the ligand held on the reacting atom put it 0.2 eV higher in r²SCAN+rVV10. Its starting surface may be metastable. Its own record lists a doubt.", "r²SCAN+rVV10": 0.13, "HSE06-D3(BJ)": 0.1, "rev-vdW-DF2": 0.13, "RPBE": 0.17, "ωB97M-V": 0.06}], "agreement": {"margin": 0.03, "all methods but RPBE": {"on_each_member's_sign": {"agree": 3, "disagree": 0}, "on_each_pair's_order": {"agree": 3, "disagree": 0}}, "all methods": {"on_each_member's_sign": {"agree": 3, "disagree": 0}, "on_each_pair's_order": {"agree": 3, "disagree": 0}}, "HSE06-D3(BJ) against r²SCAN+rVV10": {"on_each_member's_sign": {"agree": 3, "disagree": 0}, "on_each_pair's_order": {"agree": 3, "disagree": 0}, "mean_difference": -0.02, "mean_absolute_difference_as_percent_of_the_mean_size": 13.6, "mean_absolute_difference_in_changes_between_members_as_percent_of_their_mean_size": 12.8}, "rev-vdW-DF2 against r²SCAN+rVV10": {"on_each_member's_sign": {"agree": 3, "disagree": 0}, "on_each_pair's_order": {"agree": 3, "disagree": 0}, "mean_difference": 0.0367, "mean_absolute_difference_as_percent_of_the_mean_size": 18.6, "mean_absolute_difference_in_changes_between_members_as_percent_of_their_mean_size": 15.4}, "ωB97M-V against r²SCAN+rVV10": {"on_each_member's_sign": {"agree": 3, "disagree": 0}, "on_each_pair's_order": {"agree": 3, "disagree": 0}, "mean_difference": -0.0467, "mean_absolute_difference_as_percent_of_the_mean_size": 23.7, "mean_absolute_difference_in_changes_between_members_as_percent_of_their_mean_size": 12.8}, "RPBE against r²SCAN+rVV10": {"on_each_member's_sign": {"agree": 3, "disagree": 0}, "on_each_pair's_order": {"agree": 3, "disagree": 0}, "mean_difference": 0.113, "mean_absolute_difference_as_percent_of_the_mean_size": 57.6, "mean_absolute_difference_in_changes_between_members_as_percent_of_their_mean_size": 30.8}}}]}